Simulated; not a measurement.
{"material": "amorphous Y₀.₇Ge₀.₃O₁.₆₅ on GaN", "family": "amorphous insulators on GaN and silicon carbide", "design": {"channel": "GaN", "host": "Y", "guest": "Ge", "share": 0.3, "nitrogen": 0}, "what": "one cell of amorphous Y₀.₇Ge₀.₃O₁.₆₅", "formula": "Y28Ge12O66", "method": "Quenched from the melt with the learned potential PET-MAD, which also gave the vibrations, and relaxed with its cell in r²SCAN (our DFT code). The gap with vibrations is from one snapshot, so its difference from the gap at rest is noisy. A gap is at Γ. It passes over one filled level for every 20 anions, and up to as many empty ones that are spread over fewer than ten atoms. The optical permittivity is from r²SCAN in VASP.", "check_against_measurements": {"summary": "Barriers for holes were compared with 18 photoemission values from three groups, mostly of simple oxides on GaN. A change of insulator within one group's values was 0.63 eV off, against 1.03 eV for predicting no change, but among the metal oxides alone it was hardly better than predicting no change. Barriers for electrons failed the same check (1.6 eV off, no better than no change), and oxynitrides, the interface's own dipole and the other properties are unchecked.", "properties": {"barrier for holes": {"bar": "missed, with an error in a change of 0.63 eV, where 0.5 was allowed and predicting no change gives 1.03", "least_change_taken_as_resolved": "0.65 eV"}}, "failed": {"barrier for electrons": "an error in a change of 1.63 eV, against a bar of 0.50 and 1.60 for predicting no change"}}, "known_limit": "Against 12 measured cases on GaN and SiC, ten of this method's conduction edges were within about 0.8 eV, as often high as low. MgO's was about 3 eV too low, and that of an oxide of Al and Ti 1.5 eV too high. So a change in the barrier for electrons between insulators was no better than predicting none.", "caveats": ["By our own rule, a cell is partly crystallised if its cations' strongest Bragg peak is over half a perfect crystal's. Glassy ones have 0.15 to 0.4 of it, and some lie between.", "The hybrid's gaps of these glasses can miss those of real films by about 2 eV either way. Silica's is 9.9 eV against a measured 8.9 (Afanas'ev and Stesmans, 2000), and MgO's barriers on GaN are 2.3 eV for holes and 0.1 for electrons, against a measured 1.2 and 2.8 (Supardan and colleagues, 2019)."], "quench_ps": 13.8, "partly_crystallised": false, "density_g_cm3": 4.815, "optical_permittivity_zz": 3.532, "gap_ev": {"r2scan": 3.929, "hse06": 4.98, "dielectric_dependent_pbe0": 6.037, "dielectric_dependent_pbe0_with_vibrations": 5.7}, "cations": {"Ge": {"anions_around": 4.167, "median_bond_angstrom": 1.768}, "Y": {"anions_around": 6.607, "median_bond_angstrom": 2.317}}, "largest_force_left_ev_angstrom": 0.048, "structure_from_learned_potential": {"lattice_angstrom": [[11.614, 0.0, 0.0], [0.0, 11.614, 0.0], [0.0, 0.0, 11.614]], "sites_fractional": [["O", 0.5124, 0.841, 0.7789], ["Ge", 0.8766, 0.5925, 0.8987], ["Y", 0.6553, 0.4655, 0.9953], ["Y", 0.3901, 0.2298, 0.6379], ["Ge", 0.2854, 0.9554, 0.2024], ["Ge", 0.1533, 0.1908, 0.773], ["O", 0.5719, 0.0063, 0.4398], ["O", 0.1362, 0.1961, 0.3158], ["O", 0.0848, 0.8119, 0.8994], ["O", 0.742, 0.0023, 0.8685], ["O", 0.2778, 0.7398, 0.001], ["O", 0.083, 0.6512, 0.2072], ["Y", 0.6629, 0.2015, 0.7859], ["Y", 0.6489, 0.6543, 0.7793], ["O", 0.2759, 0.1721, 0.504], ["Y", 0.5293, 0.2063, 0.0901], ["Ge", 0.409, 0.7688, 0.6914], ["Y", 0.7574, 0.7339, 0.1112], ["Ge", 0.6511, 0.983, 0.9851], ["Y", 0.8907, 0.8556, 0.8432], ["O", 0.4591, 0.6302, 0.6748], ["O", 0.3226, 0.6295, 0.4251], ["O", 0.9924, 0.8693, 0.2812], ["O", 0.5515, 0.1626, 0.27], ["O", 0.4077, 0.8485, 0.5658], ["Ge", 0.5286, 0.5315, 0.2288], ["Y", 0.5794, 0.9633, 0.2621], ["O", 0.7645, 0.5077, 0.8407], ["O", 0.7753, 0.7195, 0.92], ["Y", 0.1323, 0.4201, 0.8982], ["O", 0.9782, 0.9444, 0.7013], ["O", 0.2459, 0.8155, 0.2384], ["Y", 0.1463, 0.9125, 0.6475], ["O", 0.6911, 0.0589, 0.1119], ["O", 0.8592, 0.8516, 0.4851], ["Y", 0.0875, 0.8111, 0.1045], ["O", 0.2521, 0.3062, 0.7555], ["Y", 0.8728, 0.018, 0.1803], ["Y", 0.8196, 0.4981, 0.4271], ["O", 0.0892, 0.0094, 0.4893], ["O", 0.837, 0.6663, 0.2948], ["O", 0.2999, 0.0336, 0.3328], ["O", 0.2046, 0.5964, 0.792], ["Y", 0.9561, 0.2557, 0.3398], ["Y", 0.5652, 0.4372, 0.5486], ["O", 0.9375, 0.6709, 0.7778], ["O", 0.6356, 0.2843, 0.9558], ["O", 0.4159, 0.9586, 0.1304], ["O", 0.2842, 0.8188, 0.771], ["Y", 0.0506, 0.5987, 0.6412], ["O", 0.9063, 0.8723, 0.054], ["O", 0.3576, 0.4362, 0.5776], ["O", 0.8962, 0.416, 0.282], ["O", 0.6917, 0.586, 0.5992], ["O", 0.5024, 0.7953, 0.2724], ["O", 0.4974, 0.2631, 0.4876], ["O", 0.3917, 0.5866, 0.1921], ["Y", 0.1362, 0.1907, 0.1054], ["O", 0.0231, 0.426, 0.7331], ["Y", 0.6626, 0.1765, 0.4374], ["Y", 0.1556, 0.7075, 0.376], ["O", 0.0137, 0.5532, 0.9587], ["O", 0.1303, 0.7539, 0.5608], ["O", 0.9618, 0.1758, 0.1621], ["Y", 0.3851, 0.224, 0.3409], ["O", 0.937, 0.348, 0.5161], ["O", 0.7059, 0.3587, 0.4633], ["O", 0.3097, 0.4425, 0.952], ["O", 0.5296, 0.3979, 0.1552], ["O", 0.5258, 0.066, 0.9487], ["O", 0.3381, 0.2354, 0.1439], ["Ge", 0.1835, 0.096, 0.4163], ["Y", 0.603, 0.9427, 0.6091], ["Y", 0.9828, 0.5104, 0.1491], ["Y", 0.3066, 0.4259, 0.1364], ["O", 0.7564, 0.8793, 0.2581], ["O", 0.4955, 0.0856, 0.7113], ["O", 0.5265, 0.345, 0.7202], ["O", 0.8217, 0.5556, 0.0567], ["O", 0.7251, 0.0874, 0.6064], ["O", 0.5665, 0.5454, 0.3734], ["O", 0.239, 0.0659, 0.7542], ["O", 0.6061, 0.6185, 0.1309], ["O", 0.3117, 0.4002, 0.3383], ["Y", 0.8963, 0.0293, 0.5564], ["Ge", 0.9442, 0.3178, 0.6639], ["Ge", 0.2787, 0.487, 0.4587], ["Y", 0.4866, 0.7213, 0.4326], ["O", 0.1686, 0.9977, 0.1151], ["O", 0.108, 0.2181, 0.914], ["O", 0.1235, 0.3857, 0.0999], ["O", 0.6493, 0.7822, 0.4971], ["O", 0.82, 0.2752, 0.731], ["O", 0.5312, 0.5604, 0.8921], ["Ge", 0.203, 0.724, 0.8728], ["Ge", 0.8664, 0.8079, 0.3398], ["O", 0.8438, 0.1096, 0.3767], ["O", 0.1318, 0.5234, 0.472], ["Ge", 0.7742, 0.7261, 0.5668], ["Y", 0.4012, 0.9916, 0.8356], ["Y", 0.395, 0.4772, 0.7914], ["Y", 0.4424, 0.7493, 0.1038], ["O", 0.6091, 0.8481, 0.0416], ["O", 0.8971, 0.6384, 0.5321], ["O", 0.7516, 0.8089, 0.6941], ["O", 0.0392, 0.1905, 0.6705]]}, "structure_after_r2scan": {"lattice_angstrom": [[11.747, 0.477, -0.078], [0.477, 11.43, -0.177], [-0.078, -0.177, 11.367]], "sites_fractional": [["O", 0.5099, 0.8326, 0.7832], ["Ge", 0.8823, 0.5907, 0.9], ["Y", 0.6715, 0.4657, 0.9967], ["Y", 0.3947, 0.2345, 0.6335], ["Ge", 0.2752, 0.9351, 0.169], ["Ge", 0.1644, 0.1863, 0.7778], ["O", 0.5641, 0.013, 0.4231], ["O", 0.1466, 0.1798, 0.335], ["O", 0.0894, 0.8151, 0.8753], ["O", 0.7364, 0.0124, 0.8627], ["O", 0.2645, 0.6976, 0.0004], ["O", 0.1196, 0.6224, 0.2146], ["Y", 0.6595, 0.1994, 0.777], ["Y", 0.6512, 0.6602, 0.7813], ["O", 0.3056, 0.1366, 0.5007], ["Y", 0.5004, 0.2482, 0.0768], ["Ge", 0.4144, 0.7619, 0.6862], ["Y", 0.7622, 0.7413, 0.1107], ["Ge", 0.6588, 0.0009, 0.9895], ["Y", 0.8881, 0.8539, 0.842], ["O", 0.4687, 0.617, 0.6796], ["O", 0.322, 0.6454, 0.4398], ["O", 0.9942, 0.85, 0.2947], ["O", 0.536, 0.1685, 0.2476], ["O", 0.4109, 0.8477, 0.5636], ["Ge", 0.5477, 0.5335, 0.2287], ["Y", 0.579, 0.9724, 0.2402], ["O", 0.7737, 0.5034, 0.8382], ["O", 0.7749, 0.7214, 0.9194], ["Y", 0.1388, 0.4228, 0.91], ["O", 0.9643, 0.9559, 0.7092], ["O", 0.2374, 0.8091, 0.2344], ["Y", 0.1359, 0.9056, 0.6702], ["O", 0.7184, 0.0642, 0.115], ["O", 0.8404, 0.8631, 0.493], ["Y", 0.091, 0.779, 0.0956], ["O", 0.2584, 0.2978, 0.763], ["Y", 0.8924, 0.0142, 0.1857], ["Y", 0.7993, 0.4969, 0.436], ["O", 0.1494, 0.9509, 0.4739], ["O", 0.85, 0.6661, 0.2847], ["O", 0.3198, 0.0247, 0.2905], ["O", 0.2047, 0.5726, 0.7859], ["Y", 0.9656, 0.2522, 0.3577], ["Y", 0.5515, 0.4494, 0.5517], ["O", 0.9311, 0.665, 0.774], ["O", 0.6252, 0.2947, 0.9431], ["O", 0.3649, 0.921, 0.0459], ["O", 0.2899, 0.7981, 0.7714], ["Y", 0.0384, 0.5818, 0.633], ["O", 0.913, 0.8594, 0.0531], ["O", 0.3466, 0.4411, 0.5882], ["O", 0.8928, 0.4117, 0.2934], ["O", 0.6948, 0.5902, 0.6016], ["O", 0.4831, 0.8207, 0.2371], ["O", 0.4913, 0.2765, 0.4774], ["O", 0.4102, 0.5925, 0.1925], ["Y", 0.1358, 0.1935, 0.1129], ["O", 0.0105, 0.4192, 0.7611], ["Y", 0.653, 0.1835, 0.4196], ["Y", 0.1455, 0.736, 0.3915], ["O", 0.0226, 0.5856, 0.9758], ["O", 0.1136, 0.7431, 0.5857], ["O", 0.9666, 0.178, 0.1768], ["Y", 0.3728, 0.2251, 0.3336], ["O", 0.9403, 0.3733, 0.5339], ["O", 0.7006, 0.3557, 0.4774], ["O", 0.3203, 0.4354, 0.9725], ["O", 0.5813, 0.3976, 0.1638], ["O", 0.5221, 0.0796, 0.9732], ["O", 0.3212, 0.2583, 0.1469], ["Ge", 0.216, 0.0604, 0.41], ["Y", 0.586, 0.9487, 0.5975], ["Y", 0.9745, 0.5174, 0.1745], ["Y", 0.2675, 0.4766, 0.16], ["O", 0.7611, 0.8877, 0.2586], ["O", 0.4936, 0.0891, 0.7256], ["O", 0.5266, 0.3501, 0.7185], ["O", 0.8307, 0.5495, 0.0544], ["O", 0.6946, 0.0957, 0.5987], ["O", 0.5758, 0.5573, 0.3778], ["O", 0.2405, 0.0483, 0.7697], ["O", 0.6215, 0.6244, 0.1375], ["O", 0.3135, 0.4146, 0.3408], ["Y", 0.871, 0.0525, 0.5785], ["Ge", 0.9489, 0.3126, 0.674], ["Ge", 0.2772, 0.5041, 0.466], ["Y", 0.473, 0.7407, 0.4], ["O", 0.1405, 0.9893, 0.1131], ["O", 0.1123, 0.2223, 0.9182], ["O", 0.1091, 0.39, 0.1038], ["O", 0.6382, 0.7789, 0.4792], ["O", 0.8368, 0.2311, 0.7079], ["O", 0.5297, 0.5837, 0.9134], ["Ge", 0.2023, 0.7087, 0.8606], ["Ge", 0.8634, 0.8079, 0.3487], ["O", 0.8528, 0.1161, 0.3925], ["O", 0.1297, 0.5339, 0.4627], ["Ge", 0.7623, 0.732, 0.563], ["Y", 0.405, 0.9879, 0.8587], ["Y", 0.3994, 0.4807, 0.8101], ["Y", 0.4544, 0.7307, 0.0646], ["O", 0.616, 0.8659, 0.0425], ["O", 0.8882, 0.6433, 0.5212], ["O", 0.7353, 0.8164, 0.6939], ["O", 0.0604, 0.1893, 0.6615]]}, "run_times": ["r²SCAN and HSE06 on the channel's crystal in our DFT code (4 atoms): 11 s on 16 vCPUs (Intel Xeon).", "melt, quench and vibrations of the glass with PET-MAD, 6 runs (106 atoms): 1,936 to 2,156 s each on 4 vCPUs (AMD EPYC).", "r²SCAN relaxation of the glass in our DFT code, 6 runs (106 atoms): 194 to 884 s each on 16 vCPUs (Intel Xeon).", "levels of the glass in our DFT code, once with HSE06 and twice with dielectric-dependent PBE0, 6 runs (106 atoms): 244 to 779 s each on 16 vCPUs (AMD EPYC, Intel Xeon).", "melt and quench of the insulator on the channel with PET-MAD, 10 runs (283 atoms): 677 to 1,886 s each on 16 vCPUs (AMD EPYC, Intel Xeon).", "r²SCAN relaxation of the stack in our DFT code, 10 runs (373 atoms): 319 to 857 s each on 16 vCPUs (AMD EPYC, Intel Xeon)."]}